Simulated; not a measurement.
{"series": "Responses to fields and strains: Hf0.5Zr0.5O2 with 2 X on cation sites and 1 anion vacancy, in a cell of 32 formula units, as a (001) film at +3% strain", "what_changes": "the element X", "about": "These values are gathered from the members' own records, and the series may have further members that aren't given here. A pair of members is compared in the methods that have both. The methods disagree on it if two put it in opposite orders, each by more than any stated margin, and it's otherwise too close to tell if one is within that margin. Signs are counted likewise. A percentage is null where the mean size is within the margin. Agreement between methods doesn't show that they're right.", "quantities": [{"quantity": "the polar phase's static permittivity normal to the film", "methods_and_checks": ["DFT, for one domain at 0 K, from structures that the learned potential PET-MAD proposed. Each functional has its own relaxations. Against measurements, the static permittivity of stress-free cells in r²SCAN+rVV10 had errors of −31 to +145% (8 values) in HfO2 and its alloys and −11 to +27% (6 values) in ZrO2 and its alloys."], "members": [{"member": "Al", "note": "No value in r²SCAN+rVV10. It distorted past our own limits for counting it as that phase, or changed its variant."}, {"member": "Y", "r²SCAN+rVV10": 28.3, "PBEsol": 29.5, "LDA": 26.6}, {"member": "La", "r²SCAN+rVV10": 30.1, "PBEsol": 31.5, "LDA": 27.8}, {"member": "Gd", "r²SCAN+rVV10": 28.8, "PBEsol": 30.1, "LDA": 27.0}, {"member": "Ga", "note": "No value in r²SCAN+rVV10. It distorted past our own limits for counting it as that phase, or changed its variant."}, {"member": "Sc", "r²SCAN+rVV10": 27.3, "r²SCAN": 29.1, "PBEsol": 28.5, "LDA": 26.0}], "agreement": {"margin": 0.3, "all methods": {"on_each_member's_sign": {"agree": 4, "disagree": 0}, "on_each_pair's_order": {"agree": 6, "disagree": 0}}, "PBEsol against r²SCAN+rVV10": {"on_each_member's_sign": {"agree": 4, "disagree": 0}, "on_each_pair's_order": {"agree": 6, "disagree": 0}, "mean_difference": 1.27, "mean_absolute_difference_as_percent_of_the_mean_size": 4.5, "mean_absolute_difference_in_changes_between_members_as_percent_of_their_mean_size": 7.9}, "LDA against r²SCAN+rVV10": {"on_each_member's_sign": {"agree": 4, "disagree": 0}, "on_each_pair's_order": {"agree": 6, "disagree": 0}, "mean_difference": -1.78, "mean_absolute_difference_as_percent_of_the_mean_size": 6.2, "mean_absolute_difference_in_changes_between_members_as_percent_of_their_mean_size": 34.8}}}, {"quantity": "the polar phase's e33, in C/m²", "methods_and_checks": ["DFT, for one domain at 0 K, from structures that the learned potential PET-MAD proposed. Each functional has its own relaxations. Signs are for an axis along the polarisation, as counted from the fluorite structure. This quantity wasn't checked against measurements in HfO2 or ZrO2."], "members": [{"member": "Al", "note": "No value in r²SCAN+rVV10. It distorted past our own limits for counting it as that phase, or changed its variant."}, {"member": "Y", "r²SCAN+rVV10": -2.38, "PBEsol": -2.32, "LDA": -2.3}, {"member": "La", "r²SCAN+rVV10": -2.67, "PBEsol": -2.62, "LDA": -2.44}, {"member": "Gd", "r²SCAN+rVV10": -2.49, "PBEsol": -2.42, "LDA": -2.37}, {"member": "Ga", "note": "No value in r²SCAN+rVV10. It distorted past our own limits for counting it as that phase, or changed its variant."}, {"member": "Sc", "r²SCAN+rVV10": -2.29, "r²SCAN": -2.42, "PBEsol": -2.27, "LDA": -2.28}], "agreement": {"margin": 0.015, "all methods": {"on_each_member's_sign": {"agree": 4, "disagree": 0}, "on_each_pair's_order": {"agree": 6, "disagree": 0}}, "PBEsol against r²SCAN+rVV10": {"on_each_member's_sign": {"agree": 4, "disagree": 0}, "on_each_pair's_order": {"agree": 6, "disagree": 0}, "mean_difference": 0.05, "mean_absolute_difference_as_percent_of_the_mean_size": 2.0, "mean_absolute_difference_in_changes_between_members_as_percent_of_their_mean_size": 12.8}, "LDA against r²SCAN+rVV10": {"on_each_member's_sign": {"agree": 4, "disagree": 0}, "on_each_pair's_order": {"agree": 6, "disagree": 0}, "mean_difference": 0.11, "mean_absolute_difference_as_percent_of_the_mean_size": 4.5, "mean_absolute_difference_in_changes_between_members_as_percent_of_their_mean_size": 56.0}}}, {"quantity": "the polar phase's d33 with its plane clamped, in pm/V", "methods_and_checks": ["DFT, for one domain at 0 K, from structures that the learned potential PET-MAD proposed. Each functional has its own relaxations. Signs are for an axis along the polarisation, as counted from the fluorite structure. This quantity wasn't checked against measurements in HfO2 or ZrO2."], "members": [{"member": "Al", "note": "No value in r²SCAN+rVV10. It distorted past our own limits for counting it as that phase, or changed its variant."}, {"member": "Y", "r²SCAN+rVV10": -7.55, "PBEsol": -7.71, "LDA": -7.13}, {"member": "La", "note": "Its own record lists a doubt. The polar phase's softest strain has a modulus of 32 GPa in r²SCAN+rVV10, 26 GPa in PBEsol and 50 GPa in LDA, so the constants d that involve it are uncertain.", "r²SCAN+rVV10": -9.27, "PBEsol": -9.63, "LDA": -7.97}, {"member": "Gd", "note": "Its own record lists a doubt. The polar phase's softest strain has a modulus of 37 GPa in r²SCAN+rVV10, 33 GPa in PBEsol and 54 GPa in LDA, so the constants d that involve it are uncertain.", "r²SCAN+rVV10": -8.19, "PBEsol": -8.34, "LDA": -7.49}, {"member": "Ga", "note": "No value in r²SCAN+rVV10. It distorted past our own limits for counting it as that phase, or changed its variant."}, {"member": "Sc", "note": "Its own record lists a doubt. The polar phase's softest strain has a modulus of 47 GPa in r²SCAN+rVV10, 29 GPa in r²SCAN, 43 GPa in PBEsol and 60 GPa in LDA, so the constants d that involve it are uncertain.", "r²SCAN+rVV10": -6.82, "r²SCAN": -7.35, "PBEsol": -7.06, "LDA": -6.82}], "agreement": {"margin": 0.05, "all methods": {"on_each_member's_sign": {"agree": 4, "disagree": 0}, "on_each_pair's_order": {"agree": 6, "disagree": 0}}, "PBEsol against r²SCAN+rVV10": {"on_each_member's_sign": {"agree": 4, "disagree": 0}, "on_each_pair's_order": {"agree": 6, "disagree": 0}, "mean_difference": -0.228, "mean_absolute_difference_as_percent_of_the_mean_size": 2.9, "mean_absolute_difference_in_changes_between_members_as_percent_of_their_mean_size": 8.9}, "LDA against r²SCAN+rVV10": {"on_each_member's_sign": {"agree": 4, "disagree": 0}, "on_each_pair's_order": {"agree": 6, "disagree": 0}, "mean_difference": 0.605, "mean_absolute_difference_as_percent_of_the_mean_size": 7.6, "mean_absolute_difference_in_changes_between_members_as_percent_of_their_mean_size": 52.3}}}, {"quantity": "the monoclinic phase's static permittivity normal to the film, with its long axis (when stress-free) in the film's plane and its twofold axis in the film's plane", "methods_and_checks": ["DFT, for one domain at 0 K, from structures that the learned potential PET-MAD proposed. Each functional has its own relaxations. Against measurements, the static permittivity of stress-free cells in r²SCAN+rVV10 had errors of −31 to +145% (8 values) in HfO2 and its alloys and −11 to +27% (6 values) in ZrO2 and its alloys."], "members": [{"member": "Al", "r²SCAN+rVV10": 20.2, "r²SCAN": 20.4, "PBEsol": 21.1, "LDA": 20.2}, {"member": "Y", "r²SCAN+rVV10": 20.2, "r²SCAN": 20.6, "PBEsol": 21.2, "LDA": 20.1}, {"member": "La", "r²SCAN+rVV10": 22.2, "r²SCAN": 22.5, "PBEsol": 22.9, "LDA": 21.9}, {"member": "Gd", "r²SCAN+rVV10": 20.4, "r²SCAN": 20.8, "PBEsol": 21.4, "LDA": 20.3}, {"member": "Ga", "r²SCAN+rVV10": 20.4, "r²SCAN": 20.7, "PBEsol": 21.4, "LDA": 20.4}, {"member": "Sc", "r²SCAN+rVV10": 20.3, "r²SCAN": 20.7, "PBEsol": 21.4, "LDA": 20.3}], "agreement": {"margin": 0.2, "all methods": {"on_each_member's_sign": {"agree": 6, "disagree": 0}, "on_each_pair's_order": {"agree": 5, "disagree": 0, "too_close_to_tell": 10}}, "r²SCAN against r²SCAN+rVV10": {"on_each_member's_sign": {"agree": 6, "disagree": 0}, "on_each_pair's_order": {"agree": 5, "disagree": 0, "too_close_to_tell": 10}, "mean_difference": 0.333, "mean_absolute_difference_as_percent_of_the_mean_size": 1.6, "mean_absolute_difference_in_changes_between_members_as_percent_of_their_mean_size": 13.1}, "PBEsol against r²SCAN+rVV10": {"on_each_member's_sign": {"agree": 6, "disagree": 0}, "on_each_pair's_order": {"agree": 5, "disagree": 0, "too_close_to_tell": 10}, "mean_difference": 0.95, "mean_absolute_difference_as_percent_of_the_mean_size": 4.6, "mean_absolute_difference_in_changes_between_members_as_percent_of_their_mean_size": 21.5}, "LDA against r²SCAN+rVV10": {"on_each_member's_sign": {"agree": 6, "disagree": 0}, "on_each_pair's_order": {"agree": 5, "disagree": 0, "too_close_to_tell": 10}, "mean_difference": -0.0833, "mean_absolute_difference_as_percent_of_the_mean_size": 0.4, "mean_absolute_difference_in_changes_between_members_as_percent_of_their_mean_size": 17.8}}}, {"quantity": "the tetragonal phase's static permittivity normal to the film, with its fourfold axis in the film's plane", "methods_and_checks": ["DFT, for one domain at 0 K, from structures that the learned potential PET-MAD proposed. Each functional has its own relaxations. Against measurements, the static permittivity of stress-free cells in r²SCAN+rVV10 had errors of −31 to +145% (8 values) in HfO2 and its alloys and −11 to +27% (6 values) in ZrO2 and its alloys."], "members": [{"member": "Y", "note": "In every method the tetragonal cell has distorted with the cell's own period, and only 4 to 8% of the Hf and Zr that could have eight bonds keep them. That can halve its permittivity.", "r²SCAN+rVV10": 28.5, "r²SCAN": 32.4, "PBEsol": 31.8, "LDA": 28.6}, {"member": "Gd", "note": "In every method the tetragonal cell has distorted with the cell's own period, and only 11 to 19% of the Hf and Zr that could have eight bonds keep them. That can halve its permittivity.", "r²SCAN": 25.3, "PBEsol": 25.9, "LDA": 26.8}]}]}